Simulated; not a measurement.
{"formula": "Pd5Pt7", "space_group": "C2/m", "property": "orbital make-up of the electronic states", "method": {"name": "r²SCAN, with Löwdin's projections of the states", "program": "our DFT code", "known_error": "In our tests on 61 crystals, our DFT code and VASP agreed within 0.05 eV on a centre and 1 point on a share nine times in ten, but another choice of orbitals often changes a share by 10 to 60% of itself, and typically moves a centre by 0.1 eV, or by 0.3 for an early metal's d and 0.7 for a metal's p."}, "notes": ["Our DFT code projects the states on free atoms' orbitals, made orthogonal by Löwdin's method, and our own script averages over energy, so counts and shares are approximate.", "A shell's centre is the mean energy of the middle 80% of its filled states, over all its element's atoms, and its marks are the means around their 10% and 90% points. Its count includes its share of the bonds, so a formally empty shell has one too.", "Energies are from the Fermi level, and states are counted down to −12 eV. A shell may have gaps between its marks, so its centre is a mean and needn't be a level. Weight in a distant band can pull a mark far out, and the centre too.", "Densities of states are of both spins, and are converged to about 5%, except beside narrow peaks and in dips. Those at the Fermi level are averaged over about 0.1 eV, so beside a steep edge they take in its tail.", "The rest of the states lies in shells that aren't named, such as most elements' outer s, or in no orbital, as between the atoms. Most metals' empty p shells aren't projected on, so their neighbours' counts and shares take in part of that weight.", "These states are calculated without spin–orbit coupling, which would split Pt 5d."], "caution": "The crystal's structure or ground state is in some doubt; see the notes after the results.", "structure": {"cell": {"a": 14.425, "b": 2.758, "c": 10.322, "beta": 117.45}, "sites": [["Pd", "2a", 0, 0, 0], ["Pd", "4i", 0.1673, 0, 0.4998], ["Pd", "4i", 0.3058, 0, 0.2487], ["Pt", "2d", 0, 0.5, 0.5], ["Pt", "4i", 0.0256, 0, 0.7465], ["Pt", "4i", 0.3344, 0, 0.0017], ["Pt", "4i", 0.3593, 0, 0.7507]], "relaxed_in": "r²SCAN", "starting_structure": "a calculated one from the Alexandria database"}, "values": {"filled_shells": {"Pd 4d": {"electrons_per_atom": 9.2, "centre_eV": -2.76, "lower_mark_eV": -5.2, "upper_mark_eV": -0.6}, "Pt 5d": {"electrons_per_atom": 8.9, "centre_eV": -3.23, "lower_mark_eV": -5.7, "upper_mark_eV": -0.6}}, "states_at_the_fermi_level_per_eV_per_atom": 1.38, "mean_states_per_eV_per_atom_in_ranges_from_the_fermi_level": {"−1.5 to 0 eV": 1.54, "−0.3 to 0 eV": 1.73, "0 to 0.3 eV": 1.18, "0 to 1.5 eV": 0.54}, "shares_at_the_fermi_level_percent": {"Pt 5d": 59, "Pd 4d": 36, "the rest": 5}, "states_at_the_fermi_level_per_eV_per_atom_of_its_element": {"Pd 4d": 1.21, "Pt 5d": 1.4}}, "ground_state": {"method": "r²SCAN", "program": "our DFT code", "energy_above_hull_meV_per_atom": 34, "magnetic_order": "ferromagnetic", "kind_of_order_is_decided_in_this_method": false}, "notes_on_the_results": {"notes": ["Within 1.5 eV of the Fermi level the density of states, per eV and atom and averaged over about 0.1 eV, is highest (1.83) at −0.25 eV. Within 1.5 eV of the Fermi level it is lowest (0.25) at +1.35 eV.", "The remaining notes are on the crystal's structure and ground state.", "Another structure of this formula, one from our own calculations in space group P2/m, lies 32 meV per atom below the crystal.", "The magnetic order is undecided, since the lowest states are too close to rank with confidence. DFT often gives a metal weak moments that the real one lacks, so this one's may not be real.", "The moments vanish in a run with spin–orbit coupling, so the magnetic order that is given may exist only without it."]}, "run_times": {"this_property": ["Our DFT code, r²SCAN single point with density of states (12 atoms, 13×13×13 k-mesh, 25×25×25 k-mesh for the density of states, spin-polarised): 28 min on 16 vCPUs (Intel Xeon)."]}}